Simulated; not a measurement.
{"formula": "C7H3N2NaO6", "space_group": "P3_121", "property": "band gap under pressure", "method": {"name": "r²SCAN+rVV10, from cells of slightly less and more volume with the shape and atoms relaxed, at 0 K", "program": "dft", "known_error": "In our tests of r²SCAN on nine mostly stiff crystals without moments, the gap's dE/d ln V was on average 1.0 eV from the measured one and its dE/dP 7 meV per GPa, though a soft crystal's error per GPa can be many times that."}, "notes": ["The remaining notes are on the crystal's structure and ground state.", "The gap in r²SCAN+rVV10 is typically 20 to 30% too narrow, by our tests."], "caution": "Some of these results are doubtful; see the notes after them.", "values": {"gap_slope_with_pressure_meV_per_GPa": -30.1, "gap_slope_with_log_volume_eV": 0.71, "least_direct_gap_slope_with_log_volume_eV": 0.57, "hydrostatic_bulk_modulus_GPa": 23.7}, "structure": {"cell": {"a": 10.642, "c": 6.269}, "sites": [["Na", "3a", 0.1285, 0, "1/3"], ["C", "3b", 0.2, 0, "5/6"], ["C", "3b", 0.3421, 0, "5/6"], ["C", "3b", 0.6066, 0, "5/6"], ["C", "6c", 0.0723, 0.574, 0.3212], ["C", "6c", 0.0732, 0.4443, 0.325], ["O", "6c", 0.0667, 0.1801, 0.316], ["O", "6c", 0.1664, 0.8034, 0.4636], ["O", "6c", 0.1914, 0.6442, 0.6445], ["N", "6c", 0.1491, 0.6813, 0.4882], ["H", "3b", 0.708, 0, "5/6"], ["H", "6c", 0.1307, 0.4228, 0.4488]], "relaxed_in": "r²SCAN+rVV10", "starting_structure": "a measured one from the Crystallography Open Database"}, "ground_state": {"method": "r²SCAN+rVV10", "program": "dft", "energy_above_hull_meV_per_atom": 509, "band_gap_eV": 2.26, "magnetic_order": "none"}, "notes_on_the_results": {"notes": ["With 2% less and more volume (steps of 0.02 in ln V), and the shape and atoms relaxed, the pressure changes by +0.50 and −0.45 GPa, which is a bulk modulus of 23.7 GPa. Each 1% of volume changes a by 0.23% and c by 0.54%.", "The r²SCAN+rVV10 gap changes by −16 meV when squeezed and by +13 meV when stretched, so dE/d ln V is 0.71 eV and dE/dP is −30.1 meV per GPa.", "The least direct gap changes by −15 meV when squeezed and by +7 meV when stretched, so its dE/d ln V is 0.57 eV and its dE/dP is −23.9 meV per GPa. The two sides differ, so that slope is rough.", "A slope of under 1 eV in the volume is within the method's error, so even its sign is unsure."]}, "run_times": {"this_property": ["r²SCAN+rVV10 relaxation in a fixed cell, 7 runs (57 atoms, 72 k-points): from 39 s (4 steps) to 67 s (7 steps) on 16 vCPUs (AMD EPYC), summing to 6.0 min.", "r²SCAN+rVV10 single point with band energies, 3 runs (57 atoms, 18 k-points, bands at 22 k-points): 18 to 21 s each on 16 vCPUs (AMD EPYC), summing to 59 s.", "Together these used 1.9 vCPU-hours."]}}